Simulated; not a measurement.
{"property": "XPS core-level shifts at a defect", "host": "zinc-blende GaP", "formula": "GaP", "space_group": "F-43m", "defect": "an interstitial H", "symbol": "H_i(+1)", "charge": 1, "series": ["Core-level shifts of the host's atoms around an interstitial guest in zinc-blende GaP"], "method": "Every value is calculated by DFT, and not measured, in the plane-wave PAW program VASP 6.6.1. The cell has 216 sites, on a lattice from r²SCAN in our DFT code, with one mean-value k-point, a cutoff of 410 eV, a finer grid for the density than usual and the PAW files Ga_GW, H and P_GW. The Ga that gets a hole has Ga_d_GW instead, whose d shell is in the valence, both with the hole and without, but not in the relaxation or the table of atoms. The start is the lowest state of this charge in an earlier search of many sites, shapes and spins, in r²SCAN and HSE06. Its relaxation is in the meta-GGA r²SCAN, as a closed shell. That state's bonds, charges and core levels are used to choose at most three atoms, within 5.5 Å of the defect. On that structure, r²SCAN, the screened hybrid HSE06 and the GGA PBEsol give each one's binding energy as the difference of two total energies (ΔSCF), without and with a whole core hole. Its electron leaves the cell, the valence electrons relax, and the atoms and the other core electrons are held. The hole has no spin, and there is no spin–orbit coupling. Such an energy holds a constant of the PAW file, so only its shift is given, from a reference in the same supercell. Our own code aligns each cell with the perfect one by its far atoms' core levels, and takes out the potential of a charged defect's images, as Kumagai and Oba's point charges (Phys. Rev. B 89, 195205) in the crystal's calculated static permittivity. Bader charges are from critic2, with the smooth valence density summed in the whole density's basins, so they can differ from all-electron ones. The warm-ups start from neutral atoms' density, which in a charged cell draws a harmless warning from VASP's mixer (BRMIX).", "definitions": "A positive shift is to a higher binding energy. It's that between two peaks of one sample, with one Fermi level, in the limit of few defects. A defect that moves the Fermi level also moves all the peaks together, which isn't counted. A charged defect's own potential is counted, with no screening by free carriers or by a nearby defect of the other sign. The initial-state part is from the Kohn–Sham core level in the ground state, and the screening part is the rest, which is negative where the electrons screen the hole better than at the reference. The final state is the one that an SCF with a closed shell reached, and there are no satellites, widths or intensities. Few atoms lie beside a dilute defect, so a shift doesn't show that its peak could be seen. A small v is a vacancy.", "lab_check": "This method missed its lab check, whose mark was a mean miss of 25%. On 36 shifts of a host's atom with one or two known bonds changed, r²SCAN's mean miss was 0.63 eV, or 56% of the measured shifts' mean size (59% in HSE06 and 52% in PBEsol). Of the 34 that were measured at 0.3 eV or more, it gave 33 the right sign and 1 almost no shift, but it gave the smaller shift of Si–H in silicon the wrong sign. All are lines of O, C, Si, Ge or As, so no metal's line was checked, and none was measured at a lone defect in a bulk crystal. They are of the same bond at a surface, at an interface or in a film, where its strain, screening and charge differ. Our shift was too large in 13 of the 14 where our defect was charged (mostly O–H), and too small in 15 of the 22 where it was neutral. On 6 shifts between two forms of a guest, mostly in heavily doped or implanted samples, r²SCAN's mean miss was 2.55 eV (89%), with every sign right. Most of that miss is from two shifts in SiO₂ between forms of opposite charge, which it made about 2.5 times too large.", "known_error": "In our tests in r²SCAN, a cell about twice as large moved 35 shifts at 16 charged defects by a mean 0.02 eV (1.5% of their mean size) and at most 0.08, and 12 shifts at 6 neutral ones by a mean 0.04 eV (6%) and at most 0.15, at a deep defect in silicon. A cutoff of 600 eV with harder PAW files for the light elements moved 20 shifts by a mean 0.01 eV (0.7%). Like atoms' core levels in the perfect cells differ by up to 0.04 eV, and mostly by under 0.01, so a shift of under 0.1 eV means little. Searching 61 defects again, with three times the random moves, found a lower state at 7 of their 183 stable charges (4%).", "notes": ["H has no core level.", "With one k-point, atoms that should be alike beside a deep defect in silicon can differ in their places and shifts, and the most shifted of them is the one given. This host has shown the same error.", "In our tests on a few gas molecules, the frozen core of this PAW file for P made P 2p shifts about 8% larger than all-electron ΔSCF's in PySCF."], "lines": [{"line": "P 2p", "atom": "P2", "which": "a P that is bonded to H, and is on or near a site of its own, 1.4 Å from the nearest part of the defect", "neighbours_in_r²SCAN": "1 H at 1.42 Å and 3 Ga at 2.37 Å", "Bader_charge_in_r²SCAN_e": -0.08, "against": "the line of P in the perfect crystal", "shift_eV": {"r²SCAN": 1.04, "HSE06": 1.08, "PBEsol": 0.91}, "agreement_between_methods": "The three methods agree on the sign. They span 0.17 eV, or 17% of their mean size.", "parts_in_r²SCAN_eV": {"initial_state": 0.9, "screening": 0.14}, "alignment_and_images_included_in_r²SCAN_eV": 0.22, "reference_sites_in_r²SCAN": [{"neighbours": "4 Ga at 2.36 Å", "Bader_charge_e": -0.8}]}, {"line": "Ga 2p", "atom": "Ga3", "which": "the Ga whose bonds the defect changes most, or one of several such, which is on or near a site of its own, 1.9 Å from the nearest part of the defect", "neighbours_in_r²SCAN": "1 H at 1.89 Å and 3 P at 2.30 Å", "Bader_charge_in_r²SCAN_e": 0.78, "against": "the line of Ga in the perfect crystal", "shift_eV": {"r²SCAN": 0.95, "HSE06": 1.0, "PBEsol": 0.86}, "agreement_between_methods": "The three methods agree on the sign. They span 0.14 eV, or 15% of their mean size.", "parts_in_r²SCAN_eV": {"initial_state": 0.98, "screening": -0.03}, "alignment_and_images_included_in_r²SCAN_eV": 0.22, "reference_sites_in_r²SCAN": [{"neighbours": "4 P at 2.36 Å", "Bader_charge_e": 0.8}]}], "structure_in_r²SCAN": {"shape": "One H lies between the sites, with 1 P at 1.42 Å. Of the host's other atoms, these have drawn apart: P–Ga from 2.36 to 3.31 Å.", "largest_force_eV_per_Å": 0.03, "triplet_above_the_closed_shell_at_this_structure_and_k_point_eV": 1.82, "nearest_and_most_shifted_atoms": {"columns": "atom, x, y and z (Å from the defect's middle), Bader charge (e), and initial-state shift (eV; Ga 2p and P 2p) from its own site in the perfect crystal, or for one of the defect's own atoms from its reference. The initial-state shifts of Ga are rough here, with the d shell frozen, which has moved them by up to 0.6 eV, or more than their size", "rows": ["H1 0.000 0.000 0.000 -0.51 –", "P2 -0.814 -0.811 0.833 -0.08 +0.90", "Ga3 1.098 1.107 -1.073 +0.78 +0.93", "Ga4 -2.053 -2.048 -0.768 +0.80 +0.31", "Ga5 0.789 -2.045 2.071 +0.80 +0.31", "Ga6 -2.049 0.795 2.068 +0.80 +0.31", "P7 2.175 -0.620 -2.151 -0.79 +0.48", "P8 -0.629 2.181 -2.152 -0.79 +0.48", "P9 2.176 2.182 0.652 -0.79 +0.48", "P10 -0.603 -3.332 -2.099 -0.79 +0.30", "P11 -3.337 -0.598 -2.099 -0.79 +0.30", "P12 2.120 -3.332 0.625 -0.79 +0.30", "P13 -3.337 2.126 0.623 -0.79 +0.30", "P14 2.121 -0.599 3.359 -0.79 +0.31", "P15 -0.604 2.127 3.358 -0.79 +0.30", "Ga16 0.736 -1.966 -3.484 +0.80 +0.34", "Ga17 -1.973 0.742 -3.485 +0.80 +0.34", "Ga18 3.507 -1.967 -0.714 +0.80 +0.34"]}, "primitive_cell_Å": ["2.7260 -2.7260 0.0000", "-2.7260 0.0000 -2.7260", "2.7260 2.7260 0.0000"], "supercell_matrix": [[-3, -6, -3], [-3, 0, 3], [-3, 0, -3]], "nearest_image_Å": 16.4}, "run_times": ["r²SCAN relaxation in VASP, with core levels and a triplet's single point (217 atoms): 1,184 s on 16 vCPUs (AMD EPYC).", "r²SCAN relaxation of the perfect cell in VASP, with core levels (216 atoms): 505 s on 16 vCPUs (AMD EPYC).", "r²SCAN single point in VASP, and its Bader charges in critic2, 2 runs (216 to 217 atoms): 823 to 861 s each on 16 vCPUs (AMD EPYC).", "r²SCAN single points without a core hole and with each, in VASP, from a semilocal warm-up, 4 runs (216 to 217 atoms): 912 to 1,512 s each on 16 vCPUs (AMD EPYC, Intel Xeon).", "HSE06 single point without a core hole, in VASP, from a semilocal warm-up, 4 runs (216 to 217 atoms): 1,518 to 2,207 s each on 16 vCPUs (AMD EPYC).", "HSE06 single point with a core hole, in VASP, from a semilocal warm-up, 4 runs (216 to 217 atoms): 1,744 to 2,580 s each on 16 vCPUs (AMD EPYC).", "PBEsol single points without a core hole and with each, in VASP, from a semilocal warm-up, 4 runs (216 to 217 atoms): 362 to 544 s each on 16 vCPUs (AMD EPYC).", "PBEsol single point without a core hole, in VASP, from a semilocal warm-up (216 atoms): 176 s on 16 vCPUs (Intel Xeon)."]}